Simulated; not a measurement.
{"formula": "SrBPO5", "space_group": "P3_121", "property": "Seebeck coefficient against doping and temperature", "of": {"carriers": "electrons"}, "method": {"name": "Boltzmann equation at a constant relaxation time, on HSE06's bands with spin–orbit coupling, as our own script fitted them to its levels and r²SCAN's", "program": "The DFT code and BoltzTraP2 26.3.1"}, "notes": ["BoltzTraP2 interpolated the bands from 117 k-points that symmetry leaves distinct, and misses further points near the edges by about 1 meV.", "Each mass is that of one parabolic band with as many electrons and the same conductivity or Seebeck coefficient.", "The values without an axis are for grains of all orientations side by side.", "While one sign of carrier conducts, the coefficient depends on how the relaxation time changes with energy, and not on its length. The second set of values has scattering in proportion to the density of states, which in doped crystals missed measurements by more, nearly always falling short, and sometimes had the wrong sign.", "The highest power factor is sought among the dopings of 10¹⁷ to 10²¹ per cm³ that give the coefficient the carriers' own sign, and leave the Fermi level within 0.5 eV of the gap.", "Doping only moves the Fermi level in the static crystal's bands, which is crude at 10²¹ per cm³. Phonon drag and polarons are left out, and whether the crystal can be so doped or so heated isn't calculated.", "The remaining notes are on the crystal's structure and ground state.", "The gap in r²SCAN is typically 20 to 30% too narrow, by our tests."], "caution": "Some of these results are doubtful; see the notes after them.", "values": {"net_doping_per_cm3": [1e+18, 1e+19, 1e+20, 1e+21], "seebeck_coefficient_microvolt_per_K": {"300 K": [-401, -210, -67, null], "600 K": [-491, -295, -122, null], "900 K": [-544, -347, -164, null]}, "seebeck_coefficient_with_scattering_by_density_of_states_microvolt_per_K": {"300 K": [-352, -168, -43, null], "600 K": [-442, -249, -86, null], "900 K": [-494, -298, -121, null]}, "seebeck_coefficient_by_axis_microvolt_per_K": {"a": {"300 K": [-401, -210, -67, null], "600 K": [-491, -295, -122, null], "900 K": [-544, -347, -163, null]}, "c": {"300 K": [-401, -210, -67, null], "600 K": [-491, -296, -122, null], "900 K": [-544, -347, -164, null]}}, "conductivity_over_relaxation_time_1e18_per_ohm_m_s": {"300 K": [0.057, 0.57, 5.5, null], "600 K": [0.056, 0.55, 5.4, null], "900 K": [0.054, 0.54, 5.3, null]}, "conductivity_over_relaxation_time_by_axis_1e18_per_ohm_m_s": {"a": {"300 K": [0.057, 0.56, 5.4, null], "600 K": [0.055, 0.55, 5.3, null], "900 K": [0.054, 0.53, 5.2, null]}, "c": {"300 K": [0.058, 0.58, 5.6, null], "600 K": [0.057, 0.57, 5.5, null], "900 K": [0.055, 0.55, 5.4, null]}}, "fermi_level_above_the_conduction_band_bottom_eV": {"300 K": [-0.05, 0.02, 0.15, null], "600 K": [-0.17, -0.04, 0.14, null], "900 K": [-0.3, -0.11, 0.12, null]}, "conductivity_mass_in_electron_masses": {"300 K": [0.49, 0.5, 0.52, null], "600 K": [0.51, 0.51, 0.52, null], "900 K": [0.52, 0.52, 0.54, null]}, "seebeck_mass_in_electron_masses": {"300 K": [0.49, 0.49, 0.49, null], "600 K": [0.49, 0.49, 0.49, null], "900 K": [0.49, 0.49, 0.5, null]}, "highest_power_factor_over_relaxation_time_1e10_W_per_m_K2_s": {"300 K": 2.9, "600 K": 8.0, "900 K": 14}, "doping_at_that_power_factor_per_cm3": {"300 K": 3e+19, "600 K": 8e+19, "900 K": 1e+20}, "seebeck_coefficient_at_that_power_factor_microvolt_per_K": {"300 K": -130, "600 K": -134, "900 K": -137}, "gap_of_these_bands_eV": 7.43}, "structure": {"cell": {"a": 6.864, "c": 6.823}, "sites": [["Sr", "3a", 0.3936, 0, "1/3"], ["B", "3a", 0.9013, 0, "1/3"], ["P", "3b", 0.4047, 0, "5/6"], ["O", "3b", 0.9557, 0, "5/6"], ["O", "6c", 0.1381, 0.5869, 0.3119], ["O", "6c", 0.1498, 0.3373, 0.0387]], "relaxed_in": "r²SCAN", "starting_structure": "a measured one from the Crystallography Open Database"}, "ground_state": {"method": "r²SCAN", "program": "dft", "energy_above_hull_meV_per_atom": 0, "magnetic_order": "none"}, "notes_on_the_results": {"notes": ["The bands are r²SCAN's, corrected by a fit to HSE06's own levels at 36 k-points. Near the edges the fit misses a point that is left out of it by about 1 meV, on average.", "The bands have a gap of 7.43 eV, against a gap of 6.28 eV in r²SCAN with spin–orbit coupling.", "Within 0.3 eV of their bottom, the conduction bands have minima at Γ (one valley).", "A null Seebeck coefficient at one doping is where the Fermi level would lie over 0.5 eV beyond the gap, which wasn't calculated."], "on_the_method": {"known_error": "In our only tests with gaps over 1 eV in r²SCAN, on three oxides and TiCoSb, whose gaps reach 2.2 eV, it fell short of all 14 measured coefficients, typically by a third."}}, "run_times": {"this_property": ["r²SCAN+SOC single point with band energies, 5 runs (24 atoms, 48 k-points): from 22 s (bands at 7 k-points) to 86 s (bands at 79 k-points) on 16 vCPUs (AMD EPYC), summing to 3.6 min.", "Gaussian-process model of a hybrid's correction to the bands, 3 runs: 1 to 2 s each on 4 vCPUs (AMD EPYC), summing to 5 s.", "HSE06+SOC single point with band energies, 3 runs (24 atoms, 18 k-points, light settings): from 5.2 min (bands at 9 k-points) to 5.8 min (bands at 12 k-points) on 16 vCPUs (AMD EPYC), summing to 16 min.", "BoltzTraP2, band interpolation and Boltzmann transport (24 atoms, 16 bands, 117 irreducible k-points): 6 s on 4 vCPUs (AMD EPYC).", "BoltzTraP2, band interpolation and search for valleys (24 atoms, 16 bands, 117 irreducible k-points): 3 s on 4 vCPUs (AMD EPYC).", "Together these used 5.4 vCPU-hours."]}}